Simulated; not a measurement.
{"formula": "C14H13Cl2NO4", "space_group": "P-1", "property": "effective masses", "method": {"name": "r²SCAN+rVV10 without spin–orbit coupling or phonons, as the bare bands' conductivity masses, averaged over each edge's carriers at 300 K", "program": "The DFT code and BoltzTraP2 26.3.1"}, "notes": ["A carrier's mass is the harmonic mean over directions.", "The distance to the next band is the least at one k-point, among the states within 0.1 eV of the edge.", "A density-of-states mass gives the effective density of states at 300 K, and can lie under the conductivity mass where a band isn't parabolic.", "Values are capped at 50 mₑ. A heavier mass is only rough, and the interpolation's noise can make it far too light.", "Coordinates of k are in the reciprocal axes of the conventional cell.", "The remaining notes are on the crystal's structure and ground state.", "In a crystal of molecules, the gap in r²SCAN+rVV10 was typically 35 to 45% narrower than by G₀W₀ in our tests."], "caution": "Some of these results are doubtful; see the notes after them.", "structure": {"cell": {"a": 8.94, "b": 9.251, "c": 9.235, "alpha": 80.77, "beta": 84.85, "gamma": 66.64}, "sites": [["C", "2i", -0.0223, 0.2819, 0.0524], ["C", "2i", 0.0265, 0.033, 0.2075], ["C", "2i", 0.0741, 0.1223, 0.0911], ["C", "2i", 0.0936, 0.5116, 0.3533], ["C", "2i", 0.1222, 0.8962, 0.7207], ["C", "2i", 0.1682, 0.6506, 0.8712], ["C", "2i", 0.1765, 0.358, 0.3457], ["C", "2i", 0.191, 0.5751, 0.4304], ["C", "2i", 0.2275, 0.7382, 0.7603], ["C", "2i", 0.3373, 0.3052, 0.4178], ["C", "2i", 0.3934, 0.6639, 0.6939], ["C", "2i", 0.4881, 0.8644, 0.7775], ["C", "2i", 0.5019, 0.1155, 0.7596], ["C", "2i", 0.4735, 0.2768, 0.2994], ["H", "2i", -0.0244, 0.5867, 0.3085], ["H", "2i", 0.0152, 0.3548, 0.9654], ["H", "2i", 0.1022, 0.9095, 0.2422], ["H", "2i", 0.1251, 0.641, 0.52], ["H", "2i", 0.1434, 0.2807, 0.2904], ["H", "2i", 0.1875, 0.067, 0.0309], ["H", "2i", 0.3244, 0.607, 0.2654], ["H", "2i", 0.3651, 0.1983, 0.4979], ["H", "2i", 0.3703, 0.1814, 0.7549], ["H", "2i", 0.4038, 0.6049, 0.5985], ["H", "2i", 0.4347, 0.8198, 0.311], ["H", "2i", 0.4924, 0.605, 0.897], ["H", "2i", 0.4601, 0.9081, 0.1274], ["O", "2i", 0.2515, 0.6751, 0.3361], ["O", "2i", 0.3216, 0.434, 0.4922], ["O", "2i", 0.4158, 0.8811, 0.8952], ["O", "2i", 0.4561, 0.0318, 0.2994], ["N", "2i", 0.4713, 0.4216, 0.2067], ["Cl", "2i", 0.1802, 1.0103, 0.5761], ["Cl", "2i", 0.2781, 0.4467, 0.9136]], "relaxed_in": "r²SCAN+rVV10", "starting_structure": "a measured one from the Crystallography Open Database"}, "values": {"electron_mass_mₑ": 7.8, "electron_masses_by_direction_mₑ": {"at 3° from a": 5.3, "at 20° from c": 8.1, "at 19° from the normal to the ac plane": 14}, "electron_density_of_states_mass_mₑ": 8.2, "effective_density_of_conduction_states_at_300_K_per_cm3": 5.9e+20, "conduction_bottom_at": "near k = (0.41, 0.18, −0.18)", "distance_to_the_next_conduction_band_eV": 0.0, "hole_mass_mₑ": 19, "hole_masses_by_direction_mₑ": {"at 4° from the normal to the ab plane": 7.5, "at 4° from b": 40, "normal to the bc plane": "over 50"}, "hole_density_of_states_mass_mₑ": 12, "effective_density_of_valence_states_at_300_K_per_cm3": 1.1e+21, "valence_top_at": "Γ", "distance_to_the_next_valence_band_eV": 0.07}, "ground_state": {"method": "r²SCAN+rVV10", "program": "dft", "energy_above_hull_meV_per_atom": 334, "magnetic_order": "none"}, "notes_on_the_results": {"notes": ["Holes, whose edge lies at Γ: 7.52 mₑ at 4° from the normal to the ab plane, 39.7 at 4° from b and 500 normal to the bc plane, with a harmonic mean of 18.7. Their density-of-states mass, with all bands and valleys, is 12.2 mₑ. At the edge's own wavevector, the next band lies 0.12 eV lower. Among the states within 0.1 eV of the edge, that vertical distance falls to about 0.07 eV.", "HSE06 puts the conduction bottom near k = (0.35, 0.06, 0.02), so the electrons' masses may differ from these.", "HSE06 puts the valence top near k = (0.35, 0.06, 0.02), so the holes' masses may differ from these.", "The remaining notes are on the crystal's structure and ground state.", "The crystal's relaxation moved far from the starting structure.", "Its volume ends 7% smaller than in the measured structure from which it began. The calculation leaves out thermal and zero-point expansion."], "on_the_method": {"known_error": "We have no test on crystals of molecules or on bands as narrow as its electrons' and holes', whose masses depend strongly on the functional, and whose real carriers often hop as small polarons."}}, "run_times": {"this_property": ["r²SCAN+rVV10 single point with band energies, 6 runs (68 atoms, 3×3×3 k-mesh): from 17 s (bands at 1 k-point) to 2.0 min (bands at 320 k-points) on 16 vCPUs, summing to 6.5 min.", "BoltzTraP2, band interpolation and Boltzmann transport (68 atoms, 12 bands, 371 irreducible k-points): 5 s on 4 vCPUs (Intel Xeon).", "Together these used 1.7 vCPU-hours."]}}